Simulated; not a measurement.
{"formula": "YBiSn2O7", "space_group": "Imma", "property": "electronic permittivity and Born charges", "method": {"name": "HSE06 perturbation theory, with the ions held, on the structure from r²SCAN", "program": "dft", "known_error": "In our tests of HSE06 on 19 crystals without moments, the electronic permittivity was typically 2% from the measured one, and at worst 35% too low."}, "notes": ["The indices and the reflectance, at normal incidence, hold well below the gap and above the vibrations, and the polarisability is by Clausius and Mossotti's relation. A single permittivity is a mean over directions, and the single index and the reflectance follow from the mean electronic permittivity. The principal indices are listed lowest first, and the birefringence is their spread.", "Tensors have x along a and y in the plane of a and b, and a Born tensor is that of the atom at its site's listed position, with a row for each direction of the field. An element's sites are numbered in the structure's order.", "The values leave out spin–orbit coupling.", "The remaining notes are on the crystal's structure and ground state.", "With spin–orbit coupling a gap in r²SCAN is usually too narrow, so it needn't be nearer the real one than the gap without."], "caution": "Some of these results are doubtful; see the notes after them.", "values": {"electronic_permittivity": 4.47, "refractive_index": 2.11, "principal_refractive_indices": [2.109, 2.111, 2.12], "birefringence": 0.011, "reflectance_below_the_gap": 0.128, "electronic_polarisability_Å3_per_formula_unit": 18.6, "electronic_permittivity_tensor": [[4.45, 0, 0], [0, 4.5, 0], [0, 0, 4.45]], "born_charges_e": [{"site": "Y", "mean": 3.97, "tensor": [[3.75, 0, 0], [0, 3.97, 0.32], [0, 0.54, 4.18]]}, {"site": "Bi", "mean": 4.89, "tensor": [[5.24, 0, 0.22], [0, 4.74, 0], [0, 0, 4.68]]}, {"site": "Sn1", "mean": 4.28, "tensor": [[4.42, 0, 0], [0, 3.8, -0.72], [0, -0.69, 4.63]]}, {"site": "Sn2", "mean": 4.22, "tensor": [[3.95, 0, -0.34], [0, 4.84, 0], [-0.35, 0, 3.87]]}, {"site": "O1", "mean": -2.9, "tensor": [[-3.45, 0, 0], [0, -2.38, 0], [0, 0, -2.88]]}, {"site": "O2", "mean": -2.58, "tensor": [[-2.46, 0, 0], [0, -2.55, 0], [0, 0, -2.72]]}, {"site": "O3", "mean": -2.24, "tensor": [[-2.61, 0, 0], [0, -2.03, 0], [0, 0, -2.07]]}, {"site": "O4", "mean": -2.41, "tensor": [[-2.21, -0.01, -0.28], [-0.02, -2.59, 0.04], [-0.29, 0.03, -2.42]]}]}, "structure": {"cell": {"a": 7.397, "b": 7.455, "c": 10.526}, "sites": [["Y", "4a", 0, 0, 0], ["Bi", "4c", 0.25, 0.25, 0.25], ["Sn", "4b", 0, 0, 0.5], ["Sn", "4d", 0.25, 0.25, 0.75], ["O", "4e", 0, 0.25, 0.1158], ["O", "4e", 0, 0.25, 0.4172], ["O", "4e", 0, 0.25, 0.8344], ["O", "16j", 0.2123, 0.0432, 0.6226]], "relaxed_in": "r²SCAN", "starting_structure": "a calculated one from the Materials Project"}, "ground_state": {"method": "r²SCAN", "program": "dft", "energy_above_hull_meV_per_atom": 9, "magnetic_order": "none"}, "notes_on_the_results": {"notes": ["The structure's stability wasn't tested in HSE06. In r²SCAN a vibration at Γ is imaginary, at 58i cm⁻¹.", "The remaining notes are on the crystal's structure and ground state.", "Without spin–orbit coupling, a wide gap in r²SCAN of an oxide of Bi is typically within about 10% of the measured edge of absorption."]}, "run_times": {"this_property": ["HSE06 single point (22 atoms, 2×2×2 k-mesh): 6 s on 16 vCPUs (AMD EPYC).", "HSE06 DFPT permittivity and Born charges with their ground state (22 atoms, 2×2×2 k-mesh, further k-points of its own for the field's response): 65 s on 16 vCPUs (AMD EPYC).", "Together these used 19 vCPU-minutes."]}}